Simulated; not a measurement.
{"formula": "NdNi2In", "space_group": "Pmma", "property": "surface energy and work function", "of": {"face": "(1 0 0)", "termination": "half a plane of Ni, with NdNiIn at 1.29 Å beneath it as cut"}, "method": {"name": "r²SCAN on a slab", "program": "our DFT code", "known_error": "In our r²SCAN tests, work functions were 0.2 eV too low on average and up to 0.7 (37 faces of 16 crystals), and five elements' mean surface energies within 21% of measurement; compounds' are untested."}, "notes": ["The slab has no spin, so any moment that Ni would take up at the face is left out.", "The surface stress is rough: in our test on one face of a metal, it went from 0.8 to 1.9 N/m with the mesh and the thickness.", "The cut leaves half of one plane on each side, and a face that ends in a whole plane can have very different values.", "The slab is bare and stoichiometric. A learned potential (PET-OMat) chose its cut and starting positions, from which r²SCAN relaxed it. A reconstruction may have been missed, and no other thickness was tried.", "The remaining notes are on the crystal's structure and ground state.", "Nd is calculated as trivalent, with its 4f electrons held in the core, so their moment and levels are left out. Its PAW file is pslibrary's, regenerated with an added f projector that was set by agreement with VASP."], "structure": {"cell": {"a": 5.172, "b": 4.051, "c": 7.104}, "sites": [["Nd", "2e", 0.25, 0, 0.2748], ["Ni", "2b", 0, 0.5, 0], ["Ni", "2e", 0.25, 0, 0.895], ["In", "2f", 0.25, 0.5, 0.6603]], "relaxed_in": "r²SCAN", "starting_structure": "a calculated one from the Materials Project", "slab": {"atoms": 48, "thickness_A": 15.5, "surface_cell": {"a": 7.1, "b": 8.1, "gamma": 90.0}}}, "values": {"surface_energy_J_per_m2": 1.38, "work_function_eV": 3.67, "tensile_surface_stress_averaged_over_directions_N_per_m": 1.0, "outer_atoms_move_out_from_slab_middle_A": {"Ni": -0.42}}, "ground_state": {"method": "r²SCAN", "program": "our DFT code", "energy_above_hull_meV_per_atom": 0, "magnetic_order_without_4f_moments": "none"}, "notes_on_the_results": {"notes": ["The cut breaks 13.9 Nd–In (3.32 Å), 13.9 Nd–Ni (2.85 to 3.10 Å), 13.9 Ni–Ni (2.52 to 2.99 Å) and 3.5 Ni–In (2.74 Å) bonds per nm², for the two new faces together.", "Another cut of this face gives 1.39 J/m², as the mean of its two sides."]}, "run_times": {"this_property": ["The learned potential PET-OMat, first guess at the structure, which DFT may not use (8 atoms): 8 s on 4 vCPUs (AMD EPYC).", "The learned potential PET-OMat, screening and relaxations of candidate slabs, 3 runs (at most 112 atoms): from 36 s (1 face) to 2.3 min (12 faces) on 16 vCPUs, summing to 3.6 min.", "Our DFT code, r²SCAN relaxation in a fixed cell (16 atoms, 63 k-points, cell with vacuum, 4 steps): 13 s on 16 vCPUs (AMD EPYC).", "Our DFT code, r²SCAN single point, 2 runs: 23 s (16 atoms, 154 k-points, cell with vacuum) and 36 s (8 atoms, 1,540 k-points) on 16 vCPUs (AMD EPYC).", "Our DFT code, r²SCAN relaxation in a fixed cell, 3 runs (cell with vacuum): from 1.7 min (48 atoms, 30 k-points, 4 steps) to 1.8 min (24 atoms, 45 k-points, 5 steps) on 16 vCPUs (Intel Xeon), summing to 5.3 min.", "Our DFT code, r²SCAN single point, 6 runs: from 23 s (8 atoms, 1,456 k-points) to 3.2 min (48 atoms, 56 k-points, cell with vacuum) on 16 vCPUs (Intel Xeon), summing to 8.5 min.", "Together these used 5.0 vCPU-hours.", "These runs were for 4 cuts of its faces together."]}}